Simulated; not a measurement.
{"formula": "YSnF7", "space_group": "P2_1", "property": "piezoelectric response", "method": {"name": "r²SCAN, from the Berry phases and stresses of strained cells, the Born charges and the vibrations at Γ, at 0 K", "program": "dft", "known_error": "In our tests of r²SCAN on three crystals like wurtzite, d₃₃ was 2 to 20% from the measured one, and a soft crystal's coefficients, or those whose electrons' and atoms' parts largely cancel, can be much further off."}, "notes": ["The coefficients are the independent ones of one domain, in Voigt's notation, with x along a and y in the plane of a and b. e is for a held strain, and d for a free crystal. Both change sign in the inverted crystal.", "The values leave out spin–orbit coupling.", "The remaining notes are on the crystal's structure and ground state.", "A real form can lie above another if it is made at high pressure or temperature. DFT can also misrank two forms, as r²SCAN puts rutile above anatase, and hcp Co above bcc.", "The gap of a halide in r²SCAN is typically 25 to 35% too narrow, by our tests."], "caution": "Some of these results are doubtful; see the notes after them.", "values": {"largest_longitudinal_e_C_per_m2": 0.35, "largest_longitudinal_d_pC_per_N": null, "largest_shear_d_pC_per_N": null, "size_of_hydrostatic_d_pC_per_N": null, "largest_longitudinal_g_mV_m_per_N": null, "largest_thickness_coupling_k2_percent": null, "largest_shear_thickness_coupling_k2_percent": null, "largest_clamped_film_e31f_C_per_m2": null, "largest_harvesting_figure_GPa": null, "e_C_per_m2": {"e14": 0.05, "e16": -0.18, "e21": -0.32, "e22": -0.31, "e23": -0.07, "e25": 0.01, "e34": 0.02, "e36": -0.05}, "d_pC_per_N": null, "elastic_constants_GPa": {"C11": 65.2, "C12": 26.0, "C13": 21.9, "C22": 44.8, "C23": 14.0, "C33": 142, "C44": 31.0, "C55": 27.5, "C66": 80.6, "C15": 12.7, "C25": 20.0, "C35": -3.9, "C46": 5.1}}, "structure": {"cell": {"a": 5.962, "b": 5.676, "c": 8.132, "beta": 102.7}, "sites": [["Y", "2a", 0.1565, 0, 0.1882], ["Sn", "2a", 0.3121, 0.0086, 0.7257], ["F", "2a", 0.0395, 0.7011, 0.0199], ["F", "2a", 0.0534, 0.7873, 0.7064], ["F", "2a", 0.1092, 0.2877, 0.7086], ["F", "2a", 0.2657, 0.0018, 0.4796], ["F", "2a", 0.3693, 0.0091, 0.9731], ["F", "2a", 0.4331, 0.7316, 0.2678], ["F", "2a", 0.4561, 0.2548, 0.2595]], "relaxed_in": "r²SCAN", "starting_structure": "a calculated one from the Alexandria database"}, "ground_state": {"method": "r²SCAN", "program": "dft", "energy_above_hull_meV_per_atom": 8, "magnetic_order": "none"}, "notes_on_the_results": {"notes": ["Strain coefficients, for a free crystal, as calculated but too unsure to count: d₁₄ = 2.0, d₁₆ = −2.3, d₂₁ = −3.3, d₂₂ = −9.4, d₂₃ = 1.2, d₂₅ = 8.7, d₃₄ = 0.6 and d₃₆ = −0.6 pC/N.", "The longitudinal e is largest in size along (x, y, z) = (0.61, 0.79, 0.00), at −0.35 C/m². Of that, +0.01 comes from the electrons with the atoms held, and −0.36 from the atoms' shifts, to which the vibration at 39 cm⁻¹ (98% F, by kinetic energy) gives −0.22.", "The coupling k² of a plate's longitudinal thickness vibration is too unsure to count as a result, since a strain or a vibration is so soft that a small error in its stiffness would change it by more than a quarter. A shear thickness vibration's k² is too unsure to count as a result, since a small error in the forces would change it by more than a quarter.", "A clamped film's transverse coefficient e₃₁,f is too unsure to count as a result, since a small error in the forces would change it by more than a quarter.", "The strain coefficients d are too unsure to count one by one, since together they would change by more than a quarter with C₁₁, C₂₂, … C₆₆ each 1 GPa stiffer and the vibrations stiffer by their likely error. Most of that change comes from the vibrations, the lowest of which is at 39 cm⁻¹. So stiffened, the largest longitudinal d would be 3.2 pC/N, a plate's largest voltage coefficient g would be 56.7 mV m/N and the largest shear coefficient would be 3.6 pC/N. The hydrostatic coefficient is too unsure to count as a result, since a small error in the forces would change it by more than a quarter. The least principal strain coefficient for a field along the polar axis is too unsure to count as a result, since a small error in the forces would change it by more than a quarter.", "Those oversensitive figures came out as follows: the longitudinal k² 3.7%, the shear k² 2.4%, e₃₁,f 0.29 C/m², e₃₁,f²/ε 1.5 GPa, the largest longitudinal d 9.4 pC/N, a plate's largest g 152.9 mV m/N, the largest shear coefficient 10.3 pC/N, the hydrostatic coefficient 11.5 pC/N and the least principal strain coefficient −3.8 pC/N.", "The remaining notes are on the crystal's structure and ground state.", "The crystal lies 8 meV per atom above another structure of this formula, one from the Materials Project in space group P2_1/c."]}, "run_times": {"this_property": ["r²SCAN DFPT Γ-point phonons, permittivity and Born charges with their ground state (18 atoms, 36 k-points, further k-points of its own for the field's response): 92 s on 16 vCPUs (Intel Xeon).", "r²SCAN single point with Berry-phase polarisation, 5 runs (18 atoms, 75 k-points): 17 to 27 s each on 4 vCPUs (Intel Xeon), summing to 1.8 min.", "r²SCAN single point with Berry-phase polarisation, 4 runs (18 atoms, 75 k-points): 11 to 15 s each on 16 vCPUs (Intel Xeon), summing to 55 s.", "Together these used 46 vCPU-minutes."]}}